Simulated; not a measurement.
{"material": "amorphous Ta₅₃Nb₄₇ oxide", "nominal_atomic_percent": {"Nb": 13.43, "O": 71.43, "Ta": 15.14}, "how_its_cells_were_made": "The learned potential PET-MAD-S 1.6 cooled 6 melts of about 98 atoms (starting temperature 3800 to 4400 K) at 83 to 98 K/ps, with its pressure corrected to DFT's, to 45% of their starting temperature, and then to 300 K in a few ps. VASP, in r²SCAN+rVV10 without spin, then relaxed each glass's atoms and volume at 0 K. Springs kept the hot anions from pairing. So fast a quench leaves more disorder than a real glass has, and the composition may really crystallise or unmix.", "cell": "Number 2 of 6. One cell's values scatter about the glass's.", "atoms_in_the_cell": {"Nb": 13, "O": 70, "Ta": 15}, "structure": {"method": "A learned potential's quench, last relaxed in r²SCAN+rVV10 by our DFT code.", "cubic_cell_side_angstrom": 11.484, "positions_angstrom": {"Nb": [[1.95, 9.06, 10.78], [11.35, 2.57, 0.27], [1.46, 2.4, 5.94], [3.76, 9.23, 3.1], [8.6, 4.12, 0.04], [10.98, 7.29, 4.86], [4.26, 1.43, 10.14], [0.23, 10.64, 4.71], [0.74, 7.42, 1.92], [6.4, 9.33, 1.61], [9.51, 10.33, 6.88], [5.38, 8.6, 9.55], [5.33, 4.03, 0.59]], "O": [[0.56, 1.96, 7.53], [5.51, 4.38, 2.41], [10.29, 9.28, 5.41], [6.46, 4.94, 10.9], [10.32, 7.44, 1.22], [10.54, 11.15, 8.36], [7.83, 8.23, 2.23], [6.1, 1.59, 7.16], [6.43, 4.33, 7.71], [4.62, 10.77, 6.28], [2.64, 10.63, 0.27], [2.5, 7.93, 2.4], [0.14, 8.53, 3.53], [2.51, 7.48, 6.78], [5.92, 6.89, 9.22], [2.5, 3.96, 4.98], [11.37, 11.3, 3.02], [8.42, 6.38, 8.03], [9.16, 7.01, 4.36], [5.12, 3.19, 5.08], [7.55, 11.1, 1.56], [2.68, 3.75, 2.63], [7.02, 2.86, 0.72], [11.45, 3.32, 2.16], [11.22, 1.43, 10.17], [0.74, 10.54, 10.05], [2.33, 10.54, 2.96], [5.08, 8.09, 2.14], [9.32, 2.26, 0.48], [4.78, 0.07, 8.93], [10.93, 5.97, 3.14], [5.15, 10.48, 2.58], [2.19, 5.8, 9.43], [11.02, 6.5, 9.31], [3.2, 2.38, 6.86], [0.17, 3.36, 4.83], [1.43, 5.15, 7.08], [4.05, 5.89, 4.34], [6.24, 9.15, 11.26], [4.28, 2.55, 0.3], [1.51, 8.43, 8.96], [11.22, 7.13, 6.7], [0.73, 9.22, 0.94], [4.71, 2.83, 9.09], [2.17, 10.94, 7.7], [10.62, 0.16, 5.82], [8.44, 6.46, 10.56], [1.48, 9.58, 5.65], [10.42, 4.38, 11.44], [8.51, 0.25, 10.31], [8.32, 5.27, 1.67], [3.73, 8.51, 10.61], [4.12, 4.97, 6.93], [9.77, 9.06, 10.4], [7.78, 10.96, 6.63], [8.35, 3.92, 9.67], [9.23, 8.83, 7.91], [1.34, 5.59, 1.63], [2.41, 1.28, 9.77], [1.39, 7.23, 11.42], [6.57, 9.73, 8.61], [3.88, 8.85, 4.9], [10.71, 11.24, 0.64], [4.14, 8.85, 8.08], [1.25, 1.42, 1.03], [1.24, 6.16, 4.57], [1.32, 3.66, 11.07], [1.54, 0.84, 5.05], [5.92, 0.74, 11.09], [3.87, 5.26, 0.18]], "Ta": [[4.93, 3.18, 7.03], [2.08, 5.36, 11.25], [0.91, 4.36, 3.35], [10.21, 10.88, 10.4], [4.18, 4.16, 3.76], [1.07, 6.75, 8.16], [5.98, 11.23, 7.44], [7.2, 5.37, 9.01], [1.13, 11.1, 1.49], [9.08, 6.79, 2.4], [1.03, 0.55, 8.73], [9.43, 7.44, 9.35], [2.78, 5.8, 5.91], [7.59, 0.97, 0.32], [3.13, 9.53, 6.65]]}}, "density": {"method": "The volume that VASP's r²SCAN+rVV10 gave after the learned potential's quench.", "known_error": "It was 4% from the measured density (root mean square) in 45 oxide glasses and dense films.", "g_per_cm3": 5.53}, "thermal_conductivity": {"method": "Calculated by the harmonic theory of Allen and Feldman, in r²SCAN+rVV10 without spin, by our plane-wave PAW DFT code. That relaxed the cell's atoms again at its volume, to 0.003 eV/Å, and found its force constants by perturbation theory, at 500 eV and Γ. They were interpolated to 4×4×4 wavevectors, with the long-ranged forces of the Born charges. A mode's diffusivity sums its couplings to the others by the heat flux, and we gave that sum's delta function a Gaussian's standard deviation of 1.2 meV, which is four spacings of the lower half of the modes. The modes have Bose–Einstein statistics, and the structure is frozen at every temperature. Anharmonicity, the long free paths of sound waves, any electrons' heat and a film's interfaces are left out.", "known_error": "It usually reads low, and it failed its check on films. For about 55 bulk oxide glasses at room temperature, it gave a median 0.8 of the measured value, and 0.65 to 1.1 for eight in ten. About a quarter of those were measured as diffusivities, which we multiplied by our own heat capacities. For 19 oxide and nitride films the median was 0.8 too, but that range was 0.5 to 1.6, and it predicted the changes between one laboratory's films no better than assuming none. In–Zn and In–Ga–Zn oxides read 0.45 to 0.75, and no oxide of Hf or Zr could be checked. Other temperatures are nearly unchecked, and the cold values can be much lower still, as Si₃N₄'s was at 100 K.", "at_300_k_w_per_m_k": 0.638, "along_x_y_and_z_at_300_k_w_per_m_k": [0.638, 0.601, 0.675], "by_temperature_w_per_m_k": {"100 K": 0.335, "150 K": 0.451, "200 K": 0.533, "250 K": 0.594, "300 K": 0.638, "400 K": 0.696, "500 K": 0.73, "600 K": 0.751}}, "dielectric_response": {"method": "Perturbation theory in r²SCAN+rVV10 by our DFT code, on a shifted 2×2×2 mesh, with the ions' part from the harmonic modes at Γ. One soft mode can dominate that part in a cell.", "known_error": "These weren't themselves checked against measurements. In 356 oxide cells both constants were a median 2% above those of a method in VASP, whose static constant erred by about 25% against measured oxides. That one was 1.6 to 1.8 times too high for five of nine films with much La or Zr, and only 0.4 to 0.6 of the four highest measured constants, those of Nb₂O₅, SrTa₂O₆, LaLuO₃ and a bismuth borate.", "electronic_dielectric_constant": 4.11, "static_dielectric_constant": 20.7, "mean_born_charges_e": {"Nb": 6.03, "O": -2.46, "Ta": 6.23}}, "run_times": ["r²SCAN+rVV10 relaxation, perturbation theory with a field and Allen–Feldman sums in our DFT code (98 atoms): 542 s on 16 vCPUs (AMD EPYC)."]}